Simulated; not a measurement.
{"formula": "Ba2MnPoO6", "space_group": "Fm-3m", "property": "altermagnetism and spin splitting", "method": {"name": "r²SCAN+U (U = 1.7 eV on Mn)", "program": "dft", "known_error": "Its classing of a given order agreed with a second analysis for all 137 antiferromagnets in our tests, so it is as sure as the calculated order and structure."}, "notes": ["These values belong to the calculated collinear order, which may well not be the real one, and another order would have others.", "The values leave out spin–orbit coupling.", "The remaining notes are on the crystal's structure and ground state.", "Nearly all the compounds of Po from which the hull is built are copies of like elements' compounds, so a missing competing phase is likelier than usual.", "A non-collinear magnetic order, of which none was calculated, may be lower.", "The ground state's two gaps alone don't show whether spin–orbit coupling has inverted the bands.", "Without spin–orbit coupling, the gap in r²SCAN+U of a compound of Pb, Bi or Po can be far wider than the real one, as it is in PbTe and Bi₂Te₃.", "With spin–orbit coupling a gap in r²SCAN+U is usually too narrow, unless the bands are inverted, so it needn't be nearer the real one than the gap without.", "r²SCAN+U can choose the wrong magnetic order, or give one to a crystal that really has none."], "caution": "The crystal's structure or ground state is in some doubt; see the notes after the results.", "values": {"is_altermagnet": false, "largest_spin_moment_within_a_sphere_μB": 2.85}, "structure": {"cell": {"a": 8.278}, "sites": [["Ba", "8c", 0.25, 0.25, 0.25], ["Mn", "4a", 0, 0, 0], ["Po", "4b", 0.5, 0.5, 0.5], ["O", "24e", 0.2351, 0, 0]], "relaxed_in": "r²SCAN+U (U = 1.7 eV on Mn)", "starting_structure": "a guess, made by putting other elements into another crystal's structure, with its cell estimated from like compounds, by learned potentials and a fit to DFT's volumes"}, "ground_state": {"method": "r²SCAN+U", "program": "dft", "energy_above_hull_meV_per_atom": 26, "magnetic_order": "antiferromagnetic"}, "notes_on_the_results": {"notes": ["In the calculated order, spins are opposed in 2/3 of the Mn–Mn pairs at 5.85 Å and in none at 8.28 Å. The real crystal's pattern can be another.", "It isn't an altermagnet, since a translation takes one spin's atoms to the other's, which makes the two spins' bands the same at every k-point. None of the orders that were searched is one.", "The remaining notes are on the crystal's structure and ground state.", "In rougher runs, whose k-points may differ, another magnetic order lies only 0.6 meV per Mn below the one that is given, and has a gap in r²SCAN+U that is about 0.5 eV wider."]}}